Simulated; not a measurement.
{"formula": "Sr4SeS3", "space_group": "C2/m", "property": "point defect", "of": {"defect": "Sr vacancy", "site": ["Sr", "4i", 0.3714, 0, 0.129]}, "method": {"name": "r²SCAN+rVV10 supercell at one k-point, searched from several starting structures in PBEsol, corrected for its size, and set against HSE06's band edges", "program": "VASP 6.6.1, with our DFT code for the band edges and the permittivity, and pydefect 0.10.1 for the correction", "known_error": "This sort of defect wasn't checked systematically, but donors' levels deeper than 0.1 eV were 0.4 eV from measured ones on average, and anion vacancies' 0.6 eV, and localised holes were up to 0.8 eV too deep; formation energies were 0.5 eV off for Schottky and Frenkel pairs, nearly all in halides, and a like calculation of neutral oxygen vacancies was 0.8 eV off."}, "notes": ["At a charge of 0 or above, the vacancy's holes can bond the anions around it in many ways. So further starting structures brought those anions together, or moved one towards the empty site. The most promising new structures, if any, were also relaxed in r²SCAN+rVV10, and count where it finds them clearly lower. A still lower one isn't ruled out.", "The remaining notes are on the crystal's structure and ground state.", "The gap in r²SCAN+rVV10 is typically 20 to 30% too narrow, by our tests."], "caution": "Some of these results are doubtful; see the notes after them.", "structure": {"cell": {"a": 14.241, "b": 4.293, "c": 7.44, "beta": 100.04}, "sites": [["Sr", "4i", 0.1255, 0, 0.3804], ["Sr", "4i", 0.3714, 0, 0.129], ["Se", "2a", 0, 0, 0], ["S", "2d", 0, 0.5, 0.5], ["S", "4i", 0.2514, 0, 0.7491]], "relaxed_in": "r²SCAN+rVV10", "starting_structure": "a calculated one from the Materials Project"}, "values": {"host_band_gap_eV": 3.27, "stable_charges": [2, -1, -2], "transition_levels": [{"charges": "+2/-1", "above_valence_band_eV": null, "below_conduction_band_eV": null}, {"charges": "-1/-2", "above_valence_band_eV": 1.09, "below_conduction_band_eV": 2.18, "kind": "hole localised at the defect"}], "formation_energy_with_fermi_level_at_valence_band_top_eV": {"+4": 2.01, "+3": 1.93, "+2": 1.76, "+1": 2.67, "0": 3.32, "-1": 3.54, "-2": 4.64}, "formation_energy_with_fermi_level_in_mid_gap_eV": 1.36, "growth_for_these_energies": {"favours_the_defect": "most", "chemical_potentials_from_elements_at_0_K_eV": {"Sr": -4.78}, "in_equilibrium_with": ["the phases into which the crystal would decompose, in its place", "elemental Se", "solid SrSe from the Materials Project"]}, "opposite_growth": {"chemical_potentials_from_elements_at_0_K_eV": {"Sr": 0.0}, "in_equilibrium_with": ["the phases into which the crystal would decompose, in its place", "elemental Sr"], "adds_to_formation_energy_eV": 4.77}, "unpaired_electrons": {"+2": 0, "-1": 1, "-2": 0}, "capture_of_a_carrier": {"charge_before": -1, "captures": "electron", "zero_phonon_line_eV": 2.18, "relaxation_energy_eV": 0.48, "mean_phonon_energy_meV": 22, "huang_rhys_factor": 22.0, "classical_barrier_to_nonradiative_capture_eV": 1.51, "emission_peak_if_radiative_eV": 1.7, "emission_width_at_300_K_eV": 0.38}}, "ground_state": {"method": "r²SCAN+rVV10", "program": "our DFT code", "energy_above_hull_meV_per_atom": 5, "magnetic_order": "none"}, "notes_on_the_results": {"notes": ["Charges from +4 to −2 were calculated, in a supercell of 48 atoms whose images lie 11.4 Å apart. There, at one mean-value k-point, away from Γ, VASP relaxed 54 defect structures with PBEsol, and then, with r²SCAN+rVV10, the best at each charge that the defect held. A relaxation stops, often at its first step in the second functional, once it is predicted to gain under 4 meV more in the first or 8 meV in the second, and that gain is counted. One that runs out of steps may have up to 50 meV left. The size correction (after Kumagai and Oba) uses a static permittivity of 10.3. Of two sites it is on the one that is lowest at a charge of −2, by 0.01 eV in PBEsol. Its other charges were started only there, and on another site its levels may differ.", "Aligned by the mean electrostatic potential, HSE06's valence-band top lies 0.37 eV below r²SCAN+rVV10's, and its conduction-band bottom 0.21 eV above r²SCAN+rVV10's, whose gap is 2.70 eV with the supercell's settings. Unless it is said below, a deep level stays put while those edges move, so its depth changes by that edge's shift.", "The level (+2/−1) isn't settled, since if the localised hole comes out too deep, it comes out too near the valence band. The crossing (+2/−2) doesn't depend on that, and lies 0.72 eV above the valence-band top. At the level (−1/−2) the hole is localised on a single Se (one with 5 Sr neighbours). Its energy is taken from the orbital that it empties, in the distorted cell with that orbital filled, since r²SCAN would spread it out, and moves with the valence-band top from r²SCAN to HSE06.", "At a charge of −2, its 4 nearest S (at first 3.01 to 3.04 Å away) move about 0.15 Å outwards, and its 2 nearest Se (at first 3.08 Å away) move about 0.05 Å outwards. At a charge of +2, one Se atom nearby moves 2.6 Å, into the empty site, and then has 1 S at 2.29 Å and 1 Se at 2.47 Å. At a charge of −1 the defect has the localised hole. 74% of its orbital is on one Se. The Se's 5 bonds to Sr, of 3.03 Å, lengthen by between 0.10 and 0.21 Å.", "At a charge of +4 it or the atoms near it can rearrange, but the best such structure that was found misses being stable by 0.25 eV where it comes nearest: one Se atom nearby moves 3.4 Å, into the empty site, and then has 2 S at 2.24 to 2.35 Å and 1 Se at 2.55 Å.", "These energies put the crystal 5 meV per atom above its competing phases of other formulas, which is within the functional's error, so it is taken as level with them, which narrows the chemical potentials' range or fixes them.", "At a charge of −1 the defect can capture an electron from the conduction-band bottom, which frees 2.18 eV. The atoms then move, by 2.6 amu^½ Å in mass-weighted distance, and give 0.48 eV to phonons, so the emission peaks at 1.70 eV. Of that relaxation, 0.19 eV is the correction for the cell's size, mostly for the ions' polarisation beyond it. The motion and its forces are only those within the cell. By the forces that set off that motion, the phonons' mean energy is 22 meV, and so the Huang–Rhys factor is 22. That makes the band 0.24 eV wide at half its height in the cold, and 0.38 eV at 300 K. The two states' parabolas cross 1.5 eV up, which is the classical barrier to capture without light. Any error in HSE06's gap passes into these energies. Stiff modes rule the phonons' mean energy, so the Huang–Rhys factor is a lower bound. In our tests in GaN, this method's emission peaks were 0.15 to 0.9 eV too low.", "These numbers aren't settled, and are only for information. Counted from the valence-band top, the runs put the level (+2/−1) at 0.59 eV.", "With the Fermi level less than 0.96 eV below the conduction-band bottom its energy is below zero, so it would form until it had pushed the Fermi level back.", "The size correction reaches 2.1 eV, so the energy at a charge of +4 is less sure. Only the nearest neighbours are listed, so longer bonds may be left out. HSE06 often makes so wide a gap too narrow, by a few tenths of an eV or, in the widest, by over 2 eV, so levels may lie further from one edge or both than is given, and one just inside the true gap may be missed. The edges' error also passes into the formation energies of charged states, and of those with a shallow or localised carrier."]}, "run_times": {"this_property": ["Our DFT code, r²SCAN single point, 2 runs (8 atoms): 8 s (48 k-points) and 12 s (200 k-points) on 4 vCPUs (AMD EPYC).", "Our DFT code, r²SCAN single point with band energies, 3 runs (8 atoms, 48 k-points): from 8 s (bands at 15 k-points) to 19 s (bands at 97 k-points) on 4 vCPUs (AMD EPYC), summing to 37 s.", "Our DFT code, HSE06 single point (8 atoms, 48 k-points): 23 s on 16 vCPUs (AMD EPYC).", "Our DFT code, r²SCAN single point with band energies (8 atoms, 80 k-points, bands at 4 k-points): 8 s on 4 vCPUs (AMD EPYC 9R45).", "Our DFT code, r²SCAN DFPT Γ-point phonons, permittivity and Born charges with their ground state (8 atoms, 48 k-points, further k-points of its own for the field's response): 2.2 min on 4 vCPUs (Intel Xeon Platinum 8488C).", "pydefect, finite-size charge corrections, 54 runs: 1 to 3 s each on 4 vCPUs, summing to 1.9 min.", "Its runs, timed or not, include those on the perfect crystal, and any on an element, but not those behind its hull of competing phases."]}}